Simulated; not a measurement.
{"formula": "BaMgPtAl", "space_group": "R3m", "property": "electric field gradients and quadrupole couplings", "method": {"name": "r²SCAN", "program": "dft", "known_error": "These runs use's own PAW data, which differ from the ground state's."}, "notes": ["The gradients are for atoms at rest. Vzz is the tensor's principal value of largest size. A coupling is the size of eQVzz/h, for the isotope's tabulated quadrupole moment Q (Stone, IAEA, INDC(NDS)-0833, 2021).", "Spin–orbit coupling is left out, which can move the gradients at and beside Pt. In our tests it moved some heavy elements' by next to nothing, and Bi's in Bi₂Se₃ by over half.", "We haven't compared a gradient at Pt with measurement, so the known error doesn't cover it."], "caution": "Some of these results are doubtful; see the notes after them.", "structure": {"cell": {"a": 4.455, "c": 18.722}, "sites": [["Ba", "3a", 0, 0, 0], ["Mg", "3a", 0, 0, 0.1833], ["Pt", "3a", 0, 0, 0.4661], ["Al", "3a", 0, 0, 0.7956]], "relaxed_in": "r²SCAN", "starting_structure": "a calculated one from the Alexandria database"}, "values": {"sites": {"Ba": {"Vzz_1e21_V_per_m2": -8.63, "asymmetry": 0.0, "isotope": "137Ba", "quadrupole_coupling_size_MHz": 49.2, "highest_NQR_line_MHz": 24.6}, "Mg": {"Vzz_1e21_V_per_m2": 2.98, "asymmetry": 0.0, "isotope": "25Mg", "quadrupole_coupling_size_MHz": 14.3, "highest_NQR_line_MHz": 4.3}, "Pt": {"Vzz_1e21_V_per_m2": 15.6, "asymmetry": 0.0, "Vzz_axis": "along c"}, "Al": {"Vzz_1e21_V_per_m2": 4.9, "asymmetry": 0.0, "isotope": "27Al", "quadrupole_coupling_size_MHz": 17.4, "highest_NQR_line_MHz": 5.21}}}, "ground_state": {"method": "r²SCAN", "program": "dft", "energy_above_hull_meV_per_atom": 97, "magnetic_order": "none"}, "notes_on_the_results": {"notes": ["By Löwdin's projections in the DFT code, Pt's d orbitals hold 9.18 electrons, and dxy + dx²−y² − (dxz + dyz)/2 − dz² is −0.06, with z along the axis of Vzz. These counts move charge from anions to cations, so they compare only between sites with like neighbours, and to about 0.03 electron. A positive imbalance makes Vzz more positive, but uneven p orbitals, which aren't counted, often outweigh it.", "The gradient at Pt is what is left of large parts that cancel.", "At Ba, Mg and Al, a coarser mesh of k-points may change the gradient by up to a quarter, or by 0.04 × 10²¹ V/m² where it is small."]}, "run_times": {"this_property": ["r²SCAN single point with electric field gradients (4 atoms, 10,584 k-points): 3.7 min on 4 vCPUs (Intel Xeon).", "r²SCAN single point with electric field gradients on a coarser k-mesh as a check (4 atoms, 4,000 k-points): 73 s on 4 vCPUs (Intel Xeon).", "r²SCAN single point (4 atoms, 2,646 k-points): 39 s on 4 vCPUs (AMD EPYC).", "Together these used 22 vCPU-minutes."]}}